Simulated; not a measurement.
{"formula": "TaMnAl", "space_group": "Imma", "property": "relaxed structure and formation energy", "method": {"name": "r²SCAN", "program": "dft", "known_error": "On magnetic metals in our tests, it missed measured formation enthalpies by 0.08 eV per atom and volumes by 2% on average. Its competing phases and elements may have used any of our builds. Put on one zero, their energies agreed within 0.13 meV per atom in nine of ten, but about one magnetic run in fifty ended in another state."}, "notes": ["A learned potential took the relaxation's first steps, and DFT finished it. No distortion of lower symmetry was looked for, except any that an order of spins or orbitals brings, so the crystal may be unstable against one.", "The values with spin–orbit coupling rest on a further run, with no atom moved and the spins started along c. All the others leave it out.", "The hull is built from a list of measured and predicted phases of these elements, in the same method. Most of those were relaxed by a learned potential and then loosely by DFT, which in a few left the potential's cell as it was.", "In our tests the cohesive energies of 22 transition metals missed by 0.4 eV per atom on average, and a compound carries its elements' errors in proportion.", "The states at the Fermi level are averaged over about 0.1 eV.", "The formation energy is relative to bcc Ta, antiferromagnetic δ-Mn (lower in r²SCAN than its usual form) and fcc Al.", "Our list of phases has no other structure of this formula, so none was compared.", "r²SCAN can give a metal moments that are too large, or that the real one lacks, and can choose the wrong order."], "values": {"formation_energy_eV_per_atom": -0.313, "energy_above_hull_meV_per_atom": 0, "cohesive_energy_eV_per_atom": 5.24, "band_gap_eV": 0.0, "states_at_fermi_level_per_eV_per_atom": 0.25, "unenhanced_sommerfeld_coefficient_mJ_per_K2_per_mol_of_atoms": 0.58, "density_g_per_cm3": 9.72, "volume_Å3_per_atom": 14.97, "magnetic_order": "antiferromagnetic", "kind_of_order_is_decided_in_this_method": true, "net_moment_μB_per_formula_unit": 0.0, "formation_energy_with_spin_orbit_eV_per_atom": -0.315, "band_gap_with_spin_orbit_eV": 0.0, "states_at_fermi_level_with_spin_orbit_per_eV_per_atom": 0.25, "dimensions_of_bonding": 3, "is_polar": false, "nearest_neighbours_Å": {"Mn–Mn": 2.46, "Mn–Al": 2.52, "Ta–Al": 2.93}, "neighbours": {"Ta": "6 Al at 2.93 Å, 6 Mn (4 at 2.97 and 2 at 2.98 Å) and 4 Ta (2 at 2.99 and 2 at 3.17 Å)", "Mn": "2 Mn at 2.46 Å, 4 Al at 2.52 Å and 6 Ta (4 at 2.97 and 2 at 2.98 Å) [icosahedron]", "Al": "4 Mn at 2.52 Å, 2 Al at 2.56 Å and 6 Ta at 2.93 Å [icosahedron]"}, "lowest_mixture_of_other_formulas": [{"formula": "Ta2MnAl3", "space_group": "R-3m", "share_of_atoms": 0.5, "formation_energy_eV_per_atom": -0.365, "structure_is_from": "Alexandria"}, {"formula": "Ta2Mn3Al", "space_group": "P6_3/mmc", "share_of_atoms": 0.5, "formation_energy_eV_per_atom": -0.214, "structure_is_by_analogy": true}], "energy_above_that_mixture_meV_per_atom": -23}, "structure": {"cell": {"a": 4.921, "b": 5.123, "c": 7.124}, "sites": [["Ta", "4e", 0, 0.25, 0.6307], ["Mn", "4c", 0.25, 0.25, 0.25], ["Al", "4a", 0, 0, 0]], "relaxed_in": "r²SCAN", "before_relaxation": {"source": "a calculated one from the Alexandria database", "space_group": "Imma", "cell": {"a": 4.834, "b": 5.055, "c": 7}, "sites": [["Ta", "4e", 0, 0.25, 0.6256], ["Mn", "4c", 0.25, 0.25, 0.25], ["Al", "4a", 0, 0, 0]]}}, "notes_on_the_results": {"notes": ["The relaxed crystal is itself among the listed phases, one from Alexandria.", "It has no gap, as the valence and conduction bands overlap, by at least 0.60 eV.", "With spin–orbit coupling it has no gap, as the valence and conduction bands overlap by at least 0.55 eV. Without it there is none, as they overlap by at least 0.60 eV. The two overlaps come from different k-points, so a change in them needn't all be the coupling's."]}, "run_times": {"relaxation_and_ground_state": ["The learned potential PET-OMat, first guess at the structure, which DFT may not use (6 atoms): 7 s on 4 vCPUs (Intel Xeon).", "r²SCAN single point, 7 runs (6 atoms): from 7 s (5×5×5 k-mesh, spin-polarised) to 21 s (10×10×10 k-mesh, spin-polarised) on 4 vCPUs (AMD EPYC), summing to 88 s.", "r²SCAN single point, 13 runs (spin-polarised): from 5 s (12 atoms, 256 k-points, light settings) to 21 s (24 atoms, 128 k-points, light settings) on 16 vCPUs (AMD EPYC), summing to 2.9 min.", "r²SCAN relaxation, 3 runs (spin-polarised, 6 steps): from 10 s (6 atoms, 8×8×8 k-mesh) to 47 s (24 atoms, 120 k-points) on 16 vCPUs (AMD EPYC), summing to 74 s.", "r²SCAN single point (6 atoms, 8×8×8 k-mesh, spin-polarised, light settings): 28 s on 4 vCPUs (AMD EPYC).", "r²SCAN single point with band energies, 3 runs (12 atoms, 490 k-points, spin-polarised): from 14 s (bands at 20 k-points) to 53 s (bands at 687 k-points) on 16 vCPUs (AMD EPYC), summing to 94 s.", "r²SCAN single point with density of states (12 atoms, 96 k-points, 768-point k-mesh for the density of states, spin-polarised): 15 s on 16 vCPUs (AMD EPYC).", "r²SCAN+SOC single point with density of states (12 atoms, 96 k-points, 768-point k-mesh for the density of states): 39 s on 16 vCPUs (AMD EPYC).", "r²SCAN+SOC single point with band energies (12 atoms, 96 k-points, bands at 16 k-points): 21 s on 16 vCPUs (AMD EPYC).", "Together these used 2.0 vCPU-hours."]}}